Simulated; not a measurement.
{"subject": "A step of wet etching: the Si–O bond of Si(OH)F₂–OSiH₃, attacked in water by HF, with 3 further water molecules", "context": "The cluster is a free molecule that stands for one site of SiO₂, with no lattice to hold it. The etchant is met in dilute HF. Clusters and etchants are crossed systematically, so this needn't be a workable etch, and one step's rate isn't a film's etch rate.", "cluster_smiles": "O[Si:1](F)(F)[O:2][SiH3]", "etchant_smiles": "[FH:3]", "numbered_atoms": "1 is the centre, 2 leaves it, and 3 or an atom like it attacks. Protons on N, O, S and halogens are free to move, so the names are of the starting forms.", "total_charge": 0, "method": {"search": "A learned potential (OrbMol-v2), with a correction for the solvent that we fitted to DFT, searched at random for the complexes, intermediates and saddles, with protons passing directly or by way of the other molecules. It kept only paths on which the named etchant breaks the named bond, though a water may bind the centre too, and which leave the cluster's other bonds whole. So an attack by another of the molecules, on another bond or on a capping group may be faster. Most of that search ran on a quicker network that we taught to copy the potential, which then refined the lowest. All structures are closed shells, so no path by way of radicals, or of the solid's own electrons and holes, was searched.", "structures_and_vibrations": "B3LYP-D4 in PySCF, in a C-PCM continuum of water with SMD's radii (but at least 2 Å for metals), then converged the lowest candidates, followed each saddle downhill to both its ends by relaxations in short steps, and gave the vibrations, by differences of its forces. Its basis is def2-SVP on H to F, and def2-TZVP on heavier atoms without the main groups' f functions, with diffuse functions on N, chalcogens and halogens. Every structure, vibration and energy here is from DFT or beyond. ", "energies": "Final energies are single points by PySCF, in the def2-TZVPD basis with density fitting, in SMD's continuum of water at 25 °C, with SMD18's radii for Br and I and at least 2 Å for each metal. Elements past Kr have def2's scalar-relativistic core potentials, and there is no other relativity, no spin–orbit coupling and no counterpoise correction. The second continuum is C-PCM, with 1.2 times the van der Waals radii (1.32 Å for H, and at least 2.4 Å for metals) and no surface tensions. The values in a vacuum are on the same structures. There most ions with two or more negative charges don't bind their last electrons, which only the basis holds in. CCSD(T) is a composite estimate of its basis limit in a vacuum, with ωB97M-V's solvation energy added: Hartree–Fock in quadruple zeta, MP2's correlation extrapolated from triple and quadruple zeta (both by PySCF), and Psi4's DLPNO-CCSD(T) less its local MP2 in triple zeta, with its normal cut-offs, but for a tight one on pairs and looser ones on triples. The bases are jun-cc-pV(n+d)Z for H, B to F and Al to Cl, cc-pwCVnZ for the d block, and aug-cc-pwCVnZ less its highest diffuse shell for the heavier p block, with core potentials from Cu on. The d block's outer cores and the heavier p block's d shells are correlated, and other cores are frozen. On 14 small reactions of ours, the local approximation was 0.014 eV (0.6% of their mean size) from canonical CCSD(T) on average, and at most 0.04 eV (3%), and bound every complex a little too weakly.", "charges_and_bond_orders": "Charges, Wiberg's bond orders (both in intrinsic atomic orbitals) and frontier levels are ωB97M-V's in SMD. Atoms are numbered by their lines in that point's own structure, and angles are in degrees.", "free_energies": "A free energy adds to each method's energy the zero-point and thermal terms of a rigid rotor and harmonic oscillator, with Grimme's free-rotor entropy for soft modes, at 1 mol/L. Each state is the lowest arrangement that was found for it, with no symmetry number or entropy of conformers, so values are for one bond. Changes of conformer and of hydrogen bonds, the moves of protons away from an intermediate's centre or within the reactants' and products' complexes, and a metal's uptake of water are all taken to be fast.", "barriers_and_rates": "The barrier is the largest rise in free energy along the path, from the separate reactants, their complex, or any intermediate that is reached before that rise's top. B3LYP-D4, with estimated thermal terms, judges which minima off the path are so reached. But where such a minimum seemed deep enough to raise the barrier, and its way in lay within about 30 kJ/mol of that top, ωB97M-V at 25 °C settles it for all methods. Every method's barrier is along the path that is lowest by ωB97M-V, which needn't be its own lowest. Rates are Eyring's, with no tunnelling or recrossing. The continuum is that of pure water at 25 °C at every temperature, which is a rough stand-in for a hot or concentrated bath, and its own entropy is counted in the energy. Bringing molecules together costs a gas's entropy here, so a barrier from the separate reactants probably grows too fast with temperature, by roughly 15 kJ/mol in 100 K, and these rates give no reliable activation energy."}, "known_errors": "These calculations missed their check against measurements, in every method. On 31 measured rates of molecules in water, ωB97M-V's barriers are 13 kJ/mol (17%) off on average, which is over a hundredfold in rate. It orders 49 of 53 clearly different pairs of molecules' rates rightly, but its differences are about as far off as the measured ones are large. Against 19 etch rates of Si, Ge and their compounds, each taken as one site's barrier, it's 27 kJ/mol (30%) off, and orders only 16 of 21 clear pairs rightly, so it doesn't predict selectivities. Its 22 activation energies are 30 kJ/mol (51%) too low on average. No molecule tested an oxidation, fluoride's attack on Si, or any bond of Si or Ge but Si–O, and nothing tested HfO₂, ZrO₂, a low-k film or any III–V compound but AlN. For Si–O bonds, ωB97M-V's barriers are 13 kJ/mol (19%) too high on average for four methylsiloxanes with H₃O⁺ and OH⁻, but 30 (30%) too low against six etch rates of silica. In our own tests, three new searches in place of the one, with an earlier and less thorough way of following them up, moved 102 barriers by 4 kJ/mol (6%) on average, 13 of them by over 10, and by at most 26. Converging and vibrating the structures again in a triple-zeta basis on every atom moved 21 smaller cases' barriers by 1.2 kJ/mol (1.4%) on average, and by at most 4. The forces leave out the grid's response. Adding it, on a finer grid, moved 34 structures' free energies by 0.3 kJ/mol on average (0.4% of a typical barrier), and by at most 3.", "separate_reactants": {"about": "The zero of every level is the cluster alone at 1 mol/L, and the etchant together with its waters at 1 mol/L, each in the continuum.", "cluster": {"centre": "Si2", "centre's_charge": 2.09, "centre's_neighbours": [{"atoms": "Si2–O5", "group": "O(Si), which leaves", "length_ang": 1.585, "bond_order": 0.78, "charge": -1.02, "hydrogen_bonds_accepted": 0}, {"atoms": "Si2–O1", "group": "OH", "length_ang": 1.609, "bond_order": 0.79, "charge": -0.91, "hydrogen_bonds_accepted": 0, "angle_from_the_leaving_atom": 111}, {"atoms": "Si2–F3", "group": "F", "length_ang": 1.598, "bond_order": 0.64, "charge": -0.58, "hydrogen_bonds_accepted": 0, "angle_from_the_leaving_atom": 110}, {"atoms": "Si2–F4", "group": "F", "length_ang": 1.598, "bond_order": 0.64, "charge": -0.58, "hydrogen_bonds_accepted": 0, "angle_from_the_leaving_atom": 110}], "highest_filled_eV": -11.554, "lowest_empty_eV": 0.622, "imaginary_modes_counted_as_real_per_cm": ["61i"]}, "etchant_with_its_waters": {"molecules": "HF + 3 H₂O", "highest_filled_eV": -11.694}}, "mechanism": "associative: the centre takes a new group, and the bond breaks afterwards", "lowest_path_found": [{"point": "the reactants' complex", "molecules": "Si₂H₄O₂F₂ + HF + 3 H₂O", "free_energy_at_25_C_kJ_per_mol": {"ωB97M-V": 20.4, "PBE0-D3(BJ)": 15.2, "r²SCAN-D4": 14.0, "LC-ωPBE-D3(BJ)": 18.5, "CCSD(T)": 24.6, "ωB97M-V in C-PCM": 24.6}, "energy_without_thermal_terms_by_ωB97M-V_kJ_per_mol": -32.5, "centre": "Si2", "centre's_charge": 2.07, "centre's_neighbours": [{"atoms": "Si2–O5", "group": "O(Si), which leaves", "length_ang": 1.588, "bond_order": 0.78, "charge": -1.02, "hydrogen_bonds_accepted": 0}, {"atoms": "Si2–O1", "group": "OH", "length_ang": 1.603, "bond_order": 0.81, "charge": -0.92, "hydrogen_bonds_accepted": 1, "angle_from_the_leaving_atom": 116}, {"atoms": "Si2–F3", "group": "F", "length_ang": 1.6, "bond_order": 0.64, "charge": -0.58, "hydrogen_bonds_accepted": 0, "angle_from_the_leaving_atom": 109}, {"atoms": "Si2–F4", "group": "F", "length_ang": 1.599, "bond_order": 0.64, "charge": -0.58, "hydrogen_bonds_accepted": 0, "angle_from_the_leaving_atom": 110}]}, {"point": "saddle 1", "what": "Between the two ends of its descents, Si2–F7 forms, H16 moves from F7 to O8 and H21 moves from O8 to O10.", "unstable_mode_per_cm": "226i", "that_mode_mostly_changes": ["Si2–F7", "F7–H16"], "free_energy_at_25_C_kJ_per_mol": {"ωB97M-V": 35.2, "PBE0-D3(BJ)": 38.0, "r²SCAN-D4": 29.0, "LC-ωPBE-D3(BJ)": 38.4, "CCSD(T)": 46.0, "ωB97M-V in C-PCM": 42.0}, "energy_without_thermal_terms_by_ωB97M-V_kJ_per_mol": -20.7, "centre": "Si2", "centre's_charge": 2.03, "centre's_neighbours": [{"atoms": "Si2–O5", "group": "O(Si), which leaves", "length_ang": 1.609, "bond_order": 0.76, "charge": -1.01, "hydrogen_bonds_accepted": 0}, {"atoms": "Si2–O1", "group": "OH", "length_ang": 1.635, "bond_order": 0.75, "charge": -0.88, "hydrogen_bonds_accepted": 1, "angle_from_the_leaving_atom": 121}, {"atoms": "Si2–F3", "group": "F", "length_ang": 1.623, "bond_order": 0.59, "charge": -0.6, "hydrogen_bonds_accepted": 0, "angle_from_the_leaving_atom": 102}, {"atoms": "Si2–F4", "group": "F", "length_ang": 1.605, "bond_order": 0.63, "charge": -0.58, "hydrogen_bonds_accepted": 0, "angle_from_the_leaving_atom": 115}, {"atoms": "Si2–F7", "group": "F", "length_ang": 2.28, "bond_order": 0.18, "charge": -0.61, "hydrogen_bonds_accepted": 1, "angle_from_the_leaving_atom": 82}], "other_changing_bonds": [{"atoms": "F7–H16", "length_ang": 1.24, "bond_order": 0.32}, {"atoms": "O8–H16", "length_ang": 1.121, "bond_order": 0.51}, {"atoms": "O8–H21", "length_ang": 1.034, "bond_order": 0.64}, {"atoms": "O10–H21", "length_ang": 1.517, "bond_order": 0.2}]}, {"point": "intermediate 1", "what": "an adduct", "molecules": "Si₂H₄O₂F₃⁻ + H₃O⁺ + 2 H₂O", "free_energy_at_25_C_kJ_per_mol": {"ωB97M-V": 10.4, "PBE0-D3(BJ)": 11.2, "r²SCAN-D4": 2.1, "LC-ωPBE-D3(BJ)": 10.8, "CCSD(T)": 20.9, "ωB97M-V in C-PCM": 20.6}, "energy_without_thermal_terms_by_ωB97M-V_kJ_per_mol": -53.1, "centre": "Si2", "centre's_charge": 2.0, "centre's_neighbours": [{"atoms": "Si2–O5", "group": "O(Si), which leaves", "length_ang": 1.674, "bond_order": 0.65, "charge": -1.01, "hydrogen_bonds_accepted": 1}, {"atoms": "Si2–O1", "group": "OH", "length_ang": 1.676, "bond_order": 0.68, "charge": -0.87, "hydrogen_bonds_accepted": 1, "angle_from_the_leaving_atom": 121}, {"atoms": "Si2–F3", "group": "F", "length_ang": 1.64, "bond_order": 0.6, "charge": -0.6, "hydrogen_bonds_accepted": 0, "angle_from_the_leaving_atom": 118}, {"atoms": "Si2–F4", "group": "F", "length_ang": 1.716, "bond_order": 0.49, "charge": -0.64, "hydrogen_bonds_accepted": 0, "angle_from_the_leaving_atom": 91}, {"atoms": "Si2–F7", "group": "F", "length_ang": 1.686, "bond_order": 0.51, "charge": -0.65, "hydrogen_bonds_accepted": 0, "angle_from_the_leaving_atom": 91}]}, {"point": "saddle 2", "what": "Between the two ends of its descents, H15 moves from O9 to O5.", "unstable_mode_per_cm": "422i", "that_mode_mostly_changes": ["O9–H15", "O5–H15"], "free_energy_at_25_C_kJ_per_mol": {"ωB97M-V": 26.5, "PBE0-D3(BJ)": 27.1, "r²SCAN-D4": 19.4, "LC-ωPBE-D3(BJ)": 27.0, "CCSD(T)": 33.6, "ωB97M-V in C-PCM": 33.8}, "energy_without_thermal_terms_by_ωB97M-V_kJ_per_mol": -29.7, "note": "By ωB97M-V, with the thermal terms, it lies under a neighbouring minimum, and so is no barrier from that side.", "centre": "Si2", "centre's_charge": 2.02, "centre's_neighbours": [{"atoms": "Si2–O5", "group": "OH(Si), which leaves", "length_ang": 1.853, "bond_order": 0.44, "charge": -0.9, "hydrogen_bonds_accepted": 0}, {"atoms": "Si2–O1", "group": "OH", "length_ang": 1.635, "bond_order": 0.77, "charge": -0.93, "hydrogen_bonds_accepted": 0, "angle_from_the_leaving_atom": 93}, {"atoms": "Si2–F3", "group": "F", "length_ang": 1.672, "bond_order": 0.55, "charge": -0.64, "hydrogen_bonds_accepted": 0, "angle_from_the_leaving_atom": 174}, {"atoms": "Si2–F4", "group": "F", "length_ang": 1.639, "bond_order": 0.58, "charge": -0.59, "hydrogen_bonds_accepted": 0, "angle_from_the_leaving_atom": 86}, {"atoms": "Si2–F7", "group": "F", "length_ang": 1.632, "bond_order": 0.59, "charge": -0.6, "hydrogen_bonds_accepted": 0, "angle_from_the_leaving_atom": 87}], "other_changing_bonds": [{"atoms": "O5–H15", "length_ang": 1.169, "bond_order": 0.45}, {"atoms": "O9–H15", "length_ang": 1.249, "bond_order": 0.38}], "other_imaginary_modes_counted_as_real_per_cm": ["11i"]}, {"point": "intermediate 2", "what": "an adduct", "molecules": "Si₂H₅O₂F₃ + 3 H₂O", "free_energy_at_25_C_kJ_per_mol": {"ωB97M-V": 27.6, "PBE0-D3(BJ)": 32.2, "r²SCAN-D4": 25.7, "LC-ωPBE-D3(BJ)": 30.8, "CCSD(T)": 32.2, "ωB97M-V in C-PCM": 32.6}, "energy_without_thermal_terms_by_ωB97M-V_kJ_per_mol": -34.1, "centre": "Si2", "centre's_charge": 2.03, "centre's_neighbours": [{"atoms": "Si2–O5", "group": "OH(Si), which leaves", "length_ang": 1.912, "bond_order": 0.39, "charge": -0.86, "hydrogen_bonds_accepted": 0}, {"atoms": "Si2–O1", "group": "OH", "length_ang": 1.626, "bond_order": 0.79, "charge": -0.94, "hydrogen_bonds_accepted": 0, "angle_from_the_leaving_atom": 92}, {"atoms": "Si2–F3", "group": "F", "length_ang": 1.661, "bond_order": 0.56, "charge": -0.63, "hydrogen_bonds_accepted": 0, "angle_from_the_leaving_atom": 174}, {"atoms": "Si2–F4", "group": "F", "length_ang": 1.632, "bond_order": 0.58, "charge": -0.59, "hydrogen_bonds_accepted": 0, "angle_from_the_leaving_atom": 84}, {"atoms": "Si2–F7", "group": "F", "length_ang": 1.625, "bond_order": 0.6, "charge": -0.6, "hydrogen_bonds_accepted": 0, "angle_from_the_leaving_atom": 85}]}, {"point": "saddle 3", "what": "Between the two ends of its descents, Si2–O5 breaks.", "unstable_mode_per_cm": "80i", "that_mode_mostly_changes": ["Si2–O5"], "free_energy_at_25_C_kJ_per_mol": {"ωB97M-V": 28.3, "PBE0-D3(BJ)": 34.2, "r²SCAN-D4": 26.4, "LC-ωPBE-D3(BJ)": 36.8, "CCSD(T)": 30.9, "ωB97M-V in C-PCM": 30.1}, "energy_without_thermal_terms_by_ωB97M-V_kJ_per_mol": -25.7, "centre": "Si2", "centre's_charge": 2.08, "centre's_neighbours": [{"atoms": "Si2–O5", "group": "OH(Si), which leaves", "length_ang": 2.483, "bond_order": 0.14, "charge": -0.89, "hydrogen_bonds_accepted": 0}, {"atoms": "Si2–O1", "group": "OH", "length_ang": 1.589, "bond_order": 0.86, "charge": -0.93, "hydrogen_bonds_accepted": 0, "angle_from_the_leaving_atom": 83}, {"atoms": "Si2–F3", "group": "F", "length_ang": 1.614, "bond_order": 0.61, "charge": -0.6, "hydrogen_bonds_accepted": 0, "angle_from_the_leaving_atom": 174}, {"atoms": "Si2–F4", "group": "F", "length_ang": 1.599, "bond_order": 0.63, "charge": -0.57, "hydrogen_bonds_accepted": 0, "angle_from_the_leaving_atom": 76}, {"atoms": "Si2–F7", "group": "F", "length_ang": 1.596, "bond_order": 0.64, "charge": -0.58, "hydrogen_bonds_accepted": 0, "angle_from_the_leaving_atom": 77}]}, {"point": "the products' complex", "molecules": "SiH₂O₂F₃⁻ + SiH₄O + H₃O⁺ + H₂O", "free_energy_at_25_C_kJ_per_mol": {"ωB97M-V": 22.3, "PBE0-D3(BJ)": 22.2, "r²SCAN-D4": 13.4, "LC-ωPBE-D3(BJ)": 22.7, "CCSD(T)": 32.3, "ωB97M-V in C-PCM": 33.4}, "energy_without_thermal_terms_by_ωB97M-V_kJ_per_mol": -44.2, "centre": "Si2", "centre's_charge": 2.02, "centre's_neighbours": [{"atoms": "Si2–O5", "group": "OH(Si), which leaves", "length_ang": 3.729, "bond_order": 0, "charge": -0.9, "hydrogen_bonds_accepted": 1}, {"atoms": "Si2–O1", "group": "OH", "length_ang": 1.675, "bond_order": 0.68, "charge": -0.88, "hydrogen_bonds_accepted": 1}, {"atoms": "Si2–F3", "group": "F", "length_ang": 1.703, "bond_order": 0.51, "charge": -0.65, "hydrogen_bonds_accepted": 0}, {"atoms": "Si2–F4", "group": "F", "length_ang": 1.685, "bond_order": 0.51, "charge": -0.64, "hydrogen_bonds_accepted": 0}, {"atoms": "Si2–F7", "group": "F", "length_ang": 1.638, "bond_order": 0.6, "charge": -0.6, "hydrogen_bonds_accepted": 0}, {"atoms": "Si2–O9", "group": "OH", "length_ang": 1.689, "bond_order": 0.65, "charge": -0.85, "hydrogen_bonds_accepted": 1}]}], "barrier": {"at_25_C_kJ_per_mol": {"ωB97M-V": 35.2, "PBE0-D3(BJ)": 38.0, "r²SCAN-D4": 29.0, "LC-ωPBE-D3(BJ)": 38.4, "CCSD(T)": 46.0, "ωB97M-V in C-PCM": 42.0}, "range_over_the_methods_kJ_per_mol": 17.0, "that_range_as_percent_of_ωB97M-V's_barrier": 48, "by_ωB97M-V_it_runs": "from the separate reactants to saddle 1", "its_parts_by_ωB97M-V_kJ_per_mol": {"energy_in_a_vacuum": -9.0, "the_continuum": -11.7, "zero_point_energy": 4.5, "thermal_enthalpy": -1.1, "minus_T_times_entropy": 52.4}, "the_same_rise_by_the_structures'_B3LYP-D4_kJ_per_mol": 37.7}, "rates": [{"celsius": 25, "barrier_by_ωB97M-V_kJ_per_mol": 35.2, "log10_of_the_rate_per_second_with_1_mol_per_L_of_etchant": {"ωB97M-V": 6.6, "PBE0-D3(BJ)": 6.1, "r²SCAN-D4": 7.7, "LC-ωPBE-D3(BJ)": 6.1, "CCSD(T)": 4.7, "ωB97M-V in C-PCM": 5.4}, "log10_of_the_dilute_rate_constant_from_the_separate_reactants_by_ωB97M-V_L_per_mol_s": 6.6}, {"celsius": 80, "barrier_by_ωB97M-V_kJ_per_mol": 45.2, "log10_of_the_rate_per_second_with_1_mol_per_L_of_etchant": {"ωB97M-V": 6.2, "PBE0-D3(BJ)": 5.8, "r²SCAN-D4": 7.1, "LC-ωPBE-D3(BJ)": 5.7, "CCSD(T)": 4.6, "ωB97M-V in C-PCM": 5.2}}], "another_path": {"mechanism": "associative: the centre takes a new group, and the bond breaks afterwards", "points": ["the reactants' complex", "saddle 1", "intermediate 1", {"point": "saddle 4", "what": "Between the two ends of its descents, Si2–O5 breaks and H16 moves from O10 to O5.", "unstable_mode_per_cm": "79i", "that_mode_mostly_changes": ["Si2–O5"], "free_energy_at_25_C_kJ_per_mol": {"ωB97M-V": 31.2, "PBE0-D3(BJ)": 37.9, "r²SCAN-D4": 29.5, "LC-ωPBE-D3(BJ)": 39.7, "CCSD(T)": 33.7, "ωB97M-V in C-PCM": 35.8}, "energy_without_thermal_terms_by_ωB97M-V_kJ_per_mol": -19.0, "centre": "Si2", "centre's_charge": 2.08, "centre's_neighbours": [{"atoms": "Si2–O5", "group": "OH(Si), which leaves", "length_ang": 2.496, "bond_order": 0.14, "charge": -0.89, "hydrogen_bonds_accepted": 0}, {"atoms": "Si2–O1", "group": "OH", "length_ang": 1.59, "bond_order": 0.86, "charge": -0.92, "hydrogen_bonds_accepted": 0, "angle_from_the_leaving_atom": 83}, {"atoms": "Si2–F3", "group": "F", "length_ang": 1.611, "bond_order": 0.62, "charge": -0.59, "hydrogen_bonds_accepted": 0, "angle_from_the_leaving_atom": 175}, {"atoms": "Si2–F4", "group": "F", "length_ang": 1.596, "bond_order": 0.63, "charge": -0.57, "hydrogen_bonds_accepted": 0, "angle_from_the_leaving_atom": 76}, {"atoms": "Si2–F7", "group": "F", "length_ang": 1.6, "bond_order": 0.63, "charge": -0.57, "hydrogen_bonds_accepted": 1, "angle_from_the_leaving_atom": 78}], "other_imaginary_modes_counted_as_real_per_cm": ["21i"]}, "the products' complex"], "barrier_at_25_C_kJ_per_mol": {"ωB97M-V": 35.2, "PBE0-D3(BJ)": 38.0, "r²SCAN-D4": 29.5, "LC-ωPBE-D3(BJ)": 39.7, "CCSD(T)": 46.0, "ωB97M-V in C-PCM": 42.0}}, "other_minima": [{"point": "intermediate 3", "what": "an adduct", "molecules": "Si₂H₇O₃F₃ + 2 H₂O", "free_energy_at_25_C_kJ_per_mol": {"ωB97M-V": 11.4, "PBE0-D3(BJ)": 23.9, "r²SCAN-D4": 12.5, "LC-ωPBE-D3(BJ)": 16.0, "CCSD(T)": 20.6, "ωB97M-V in C-PCM": 18.9}, "energy_without_thermal_terms_by_ωB97M-V_kJ_per_mol": -58.1, "centre": "Si2", "centre's_charge": 1.96, "centre's_neighbours": [{"atoms": "Si2–O5", "group": "O(Si), which leaves", "length_ang": 1.692, "bond_order": 0.6, "charge": -1.05, "hydrogen_bonds_accepted": 0}, {"atoms": "Si2–O1", "group": "OH₂", "length_ang": 1.905, "bond_order": 0.39, "charge": -0.69, "hydrogen_bonds_accepted": 0, "angle_from_the_leaving_atom": 86}, {"atoms": "Si2–F3", "group": "F", "length_ang": 1.683, "bond_order": 0.53, "charge": -0.64, "hydrogen_bonds_accepted": 0, "angle_from_the_leaving_atom": 168}, {"atoms": "Si2–F4", "group": "F", "length_ang": 1.677, "bond_order": 0.53, "charge": -0.63, "hydrogen_bonds_accepted": 0, "angle_from_the_leaving_atom": 96}, {"atoms": "Si2–F7", "group": "F", "length_ang": 1.673, "bond_order": 0.54, "charge": -0.64, "hydrogen_bonds_accepted": 0, "angle_from_the_leaving_atom": 96}, {"atoms": "Si2–O10", "group": "OH₂", "length_ang": 1.91, "bond_order": 0.39, "charge": -0.7, "hydrogen_bonds_accepted": 0, "angle_from_the_leaving_atom": 87}]}], "ways_into_side_wells": [{"from": "intermediate 1", "to": "intermediate 3", "point": "saddle 5", "what": "Between the two ends of its descents, Si2–O10 forms and H15 moves from O8 to O1.", "unstable_mode_per_cm": "85i", "that_mode_mostly_changes": ["Si2–O10", "O8–H15", "O1–H15"], "free_energy_at_25_C_kJ_per_mol": {"ωB97M-V": 23.8, "PBE0-D3(BJ)": 29.2, "r²SCAN-D4": 18.4, "LC-ωPBE-D3(BJ)": 26.4, "CCSD(T)": 32.0, "ωB97M-V in C-PCM": 29.3}, "energy_without_thermal_terms_by_ωB97M-V_kJ_per_mol": -27.2, "centre": "Si2", "centre's_charge": 2.02, "centre's_neighbours": [{"atoms": "Si2–O5", "group": "O(Si), which leaves", "length_ang": 1.643, "bond_order": 0.69, "charge": -1.03, "hydrogen_bonds_accepted": 0}, {"atoms": "Si2–O1", "group": "OH₂", "length_ang": 1.762, "bond_order": 0.53, "charge": -0.73, "hydrogen_bonds_accepted": 0, "angle_from_the_leaving_atom": 108}, {"atoms": "Si2–F3", "group": "F", "length_ang": 1.67, "bond_order": 0.54, "charge": -0.63, "hydrogen_bonds_accepted": 0, "angle_from_the_leaving_atom": 98}, {"atoms": "Si2–F4", "group": "F", "length_ang": 1.673, "bond_order": 0.53, "charge": -0.63, "hydrogen_bonds_accepted": 0, "angle_from_the_leaving_atom": 99}, {"atoms": "Si2–F7", "group": "F", "length_ang": 1.646, "bond_order": 0.59, "charge": -0.6, "hydrogen_bonds_accepted": 0, "angle_from_the_leaving_atom": 109}, {"atoms": "Si2–O10", "group": "OH₂", "length_ang": 3.066, "bond_order": 0.05, "charge": -0.74, "hydrogen_bonds_accepted": 1, "angle_from_the_leaving_atom": 178}], "other_changing_bonds": [{"atoms": "O1–H15", "length_ang": 1.113, "bond_order": 0.51}, {"atoms": "O8–H15", "length_ang": 1.321, "bond_order": 0.32}]}], "net_reaction": {"about": "That bond's reaction with the neutral reagent, between separate molecules in the continuum with no explicit water, each at 1 mol/L but for water, which is pure. Against eight measured equilibria, ωB97M-V's net reactions are 28 kJ/mol (109%) too favourable for the four in which HF replaces a borate's OH, and 6 (47%) off on average for the rest. Against the NBS tables (Wagman et al., J. Phys. Chem. Ref. Data 11, Suppl. 2, 1982), ωB97M-V in SMD hydrates a lone HF 14 kJ/mol (43%) too weakly, and a water 4 kJ/mol (16%) too strongly, which by itself makes the side with HF too high.", "smiles": "F + O[Si](F)(F)O[SiH3] >> O[SiH3] + O[Si](F)(F)F", "free_energy_at_25_C_kJ_per_mol": {"ωB97M-V": -18.7, "PBE0-D3(BJ)": -17.5, "r²SCAN-D4": -22.7, "LC-ωPBE-D3(BJ)": -14.8, "CCSD(T)": -18.5, "ωB97M-V in C-PCM": -15.3}, "energy_without_thermal_terms_by_ωB97M-V_kJ_per_mol": -12.4}, "other_saddles_or_held_points": {"about": "These are the structures' own B3LYP-D4 energies, with no thermal terms, above the reactants' complex. None is on the paths above.", "list": [{"between": ["intermediate 3", "an adduct"], "is_a_saddle": true, "energy_kJ_per_mol": 26.7, "changing_bonds_ang": ["O–H 1.57", "O–H 1.02", "O–H 1.25", "O–H 1.17"]}, {"between": ["an adduct", "an adduct"], "is_a_saddle": true, "energy_kJ_per_mol": 28.6, "changing_bonds_ang": ["O–H 1.20", "O–H 1.22"]}, {"between": ["intermediate 3", "an adduct"], "is_a_saddle": true, "energy_kJ_per_mol": 32.1, "changing_bonds_ang": ["O–H 1.80", "O–H 1.22", "O–H 1.20"]}, {"between": ["intermediate 1", "an adduct"], "is_a_saddle": true, "energy_kJ_per_mol": 34.3, "changing_bonds_ang": ["Si–O 2.74"]}, {"between": ["the products' complex", "an adduct"], "is_a_saddle": true, "energy_kJ_per_mol": 36.3, "changing_bonds_ang": ["Si–O 2.89"]}, {"between": ["intermediate 1", "an adduct"], "is_a_saddle": true, "energy_kJ_per_mol": 39.2, "changing_bonds_ang": ["Si–O 2.29", "O–H 1.16", "O–H 1.26"]}]}, "starts_in_the_search": 9349, "series": ["Si–OSiH₃, with OH or F on the centre, in which what changes is the number of F groups on the centre", "Si(OH)F₂–OSiH₃ with each etchant"], "structures_ang": {"the separate cluster": ["O -1.799 0.250 1.042", "Si -0.204 0.268 1.256", "F 0.288 1.692 1.790", "F 0.234 -0.749 2.408", "O 0.548 -0.094 -0.092", "Si 0.784 -0.392 -1.704", "H -2.414 0.453 1.764", "H -0.520 -0.711 -2.328", "H 1.712 -1.537 -1.819", "H 1.371 0.819 -2.318"], "the reactants' complex": ["O -1.796 -0.459 0.018", "Si -1.346 0.057 1.468", "F -2.335 -0.516 2.588", "F -1.582 1.637 1.529", "O 0.148 -0.284 1.883", "Si 1.754 -0.670 1.924", "F 1.805 -0.456 -1.663", "O 0.961 1.767 -1.322", "O -0.296 -2.122 -1.253", "O -1.625 1.546 -1.951", "H -1.229 -1.153 -0.470", "H 2.136 -0.844 3.343", "H 2.527 0.436 1.318", "H 1.967 -1.929 1.179", "H 1.448 0.498 -1.498", "H -0.017 1.765 -1.534", "H 1.039 2.040 -0.394", "H 0.523 -1.604 -1.420", "H -0.019 -2.870 -0.701", "H -1.876 0.853 -1.303", "H -2.187 2.307 -1.740"], "saddle 1": ["O -0.384 1.481 0.883", "Si -1.019 0.974 -0.535", "F -1.102 2.415 -1.276", "F -0.002 0.250 -1.544", "O -2.544 0.468 -0.636", "Si -3.528 -0.817 -0.269", "F -0.768 -1.022 0.538", "O 1.333 -2.078 0.322", "O 2.367 2.132 0.638", "O 3.107 -0.330 -0.229", "H 1.398 2.047 0.759", "H -3.067 -2.045 -0.952", "H -3.601 -1.022 1.194", "H -4.869 -0.448 -0.778", "H -0.302 0.781 1.552", "H 0.331 -1.583 0.410", "H 1.304 -2.703 -0.423", "H 2.476 2.820 -0.036", "H 2.861 0.583 0.081", "H 3.954 -0.532 0.198", "H 2.054 -1.371 0.102"], "intermediate 1": ["O -0.739 -1.943 0.540", "Si 0.238 -0.954 1.476", "F 1.245 -1.594 2.602", "F -0.983 -0.853 2.677", "O 0.230 0.710 1.288", "Si -0.611 1.905 2.080", "F 1.452 -1.104 0.316", "O 1.299 1.600 -1.073", "O 0.151 0.310 -2.895", "O -0.609 -1.933 -2.126", "H -1.622 -2.105 0.905", "H -0.148 3.182 1.488", "H -0.308 1.899 3.530", "H -2.070 1.769 1.864", "H -0.645 -1.976 -1.130", "H 0.633 0.842 -2.124", "H 1.009 1.237 -0.199", "H -0.637 0.814 -3.163", "H -0.167 -0.647 -2.549", "H 2.258 1.460 -1.109", "H 0.022 -2.619 -2.398"], "saddle 2": ["O -1.590 -1.103 -0.814", "Si -0.294 -1.313 -1.788", "F -1.063 -2.485 -2.700", "F -0.092 -0.382 -3.122", "O 0.701 -0.030 -0.895", "Si 1.064 1.538 -1.381", "F 0.882 -2.369 -1.382", "O -0.161 -0.220 2.950", "O 1.697 -0.722 1.197", "O -1.893 0.852 1.112", "H -1.584 -0.380 -0.147", "H 1.659 2.189 -0.193", "H -0.181 2.229 -1.779", "H 2.036 1.529 -2.495", "H 1.180 -0.389 0.110", "H -0.826 0.230 2.375", "H 0.098 0.439 3.613", "H 1.890 -1.674 1.191", "H 1.013 -0.562 1.929", "H -1.701 1.769 0.858", "H -2.832 0.853 1.360"], "intermediate 2": ["O -1.375 -1.441 1.323", "Si -1.692 -1.838 -0.221", "F -2.875 -2.939 0.163", "F -0.811 -2.974 -0.995", "O -0.350 -0.635 -0.860", "Si 1.229 -0.982 -1.358", "F -2.724 -0.947 -1.107", "O -0.980 1.774 -0.623", "O 0.678 0.076 2.163", "O 1.087 2.559 0.938", "H -0.614 -0.842 1.542", "H 1.199 -1.606 -2.696", "H 1.853 -1.880 -0.367", "H 1.918 0.325 -1.403", "H -0.248 2.188 -0.099", "H -0.617 0.382 -0.789", "H -1.004 2.243 -1.472", "H 0.869 0.940 1.735", "H 1.517 -0.409 2.137", "H 1.930 2.674 0.470", "H 1.011 3.331 1.521"], "saddle 3": ["O -1.252 -1.009 1.488", "Si -1.735 -1.745 0.165", "F -3.108 -2.452 0.636", "F -0.930 -3.022 -0.362", "O 0.345 -0.773 -0.778", "Si 1.355 -1.577 -1.819", "F -2.278 -0.871 -1.055", "O -0.028 1.820 -1.092", "O 0.961 0.260 2.006", "O 0.210 2.870 1.467", "H -0.374 -0.527 1.618", "H 0.600 -2.152 -2.960", "H 2.016 -2.668 -1.069", "H 2.373 -0.631 -2.340", "H 0.001 2.255 -0.208", "H 0.207 0.213 -0.908", "H -0.913 2.007 -1.440", "H 1.552 0.034 1.270", "H 0.750 1.214 1.870", "H 0.847 3.591 1.593", "H -0.599 3.162 1.918"], "the products' complex": ["O -1.925 -0.164 0.752", "Si -1.735 1.368 0.101", "F -2.517 2.085 1.432", "F -0.946 0.678 -1.220", "O -0.063 -1.965 0.142", "Si 0.128 -2.287 -1.477", "F -2.890 1.968 -0.892", "O 1.981 -0.678 1.355", "O -0.358 2.304 0.385", "O 1.993 1.430 0.042", "H -2.344 -0.199 1.624", "H -1.179 -2.267 -2.175", "H 1.057 -1.322 -2.115", "H 0.724 -3.641 -1.564", "H -0.783 -1.319 0.389", "H 1.265 -1.241 0.956", "H 2.801 -1.191 1.282", "H -0.410 2.889 1.157", "H 1.034 1.812 0.141", "H 2.138 1.232 -0.900", "H 2.028 0.508 0.584"], "saddle 4": ["O -1.709 -1.128 0.421", "Si -1.988 0.125 -0.516", "F -3.580 0.329 -0.372", "F -1.853 -0.021 -2.100", "O 0.475 -0.017 -0.893", "Si 1.194 0.458 -2.311", "F -1.485 1.568 -0.042", "O 0.468 -2.594 0.532", "O -0.165 2.035 2.598", "O 1.685 0.415 1.396", "H -0.857 -1.659 0.444", "H 0.658 1.766 -2.761", "H 2.658 0.578 -2.099", "H 0.916 -0.565 -3.343", "H 1.007 -2.202 -0.175", "H 0.960 0.156 -0.027", "H 0.305 -3.507 0.248", "H -0.645 1.629 3.336", "H -0.822 2.101 1.885", "H 1.041 0.963 1.909", "H 1.735 -0.430 1.870"], "intermediate 3": ["O -0.632 -0.162 1.734", "Si -0.423 1.465 0.766", "F -1.903 1.886 1.449", "F -0.341 2.886 -0.121", "O 0.916 0.728 0.041", "Si 1.998 1.129 -1.112", "F 0.423 2.097 2.064", "O -0.660 -1.529 -1.634", "O 0.452 -2.368 0.756", "O -1.484 0.705 -0.627", "H -1.526 -0.372 2.051", "H 1.341 1.411 -2.415", "H 2.920 -0.021 -1.288", "H 2.800 2.320 -0.727", "H -0.250 -1.972 -0.857", "H 1.423 -2.376 0.796", "H -1.370 -2.121 -1.928", "H -0.214 -1.001 1.373", "H 0.168 -3.193 1.182", "H -1.195 -0.182 -1.038", "H -2.440 0.671 -0.466"], "saddle 5": ["O 0.386 0.892 -0.829", "Si 0.996 0.479 0.772", "F 2.485 0.974 0.202", "F -0.456 -0.330 0.958", "O 0.705 1.751 1.771", "Si -0.565 2.337 2.639", "F 1.744 -0.707 1.634", "O -1.640 0.094 -1.914", "O -1.073 -2.484 -1.900", "O 1.473 -1.962 -1.022", "H 0.995 1.290 -1.471", "H -1.731 2.583 1.755", "H -0.957 1.385 3.707", "H -0.132 3.613 3.252", "H -0.561 0.543 -1.299", "H -1.544 -0.908 -1.910", "H -2.433 0.297 -1.392", "H -1.546 -3.000 -1.228", "H -0.148 -2.397 -1.559", "H 2.107 -1.859 -1.749", "H 1.895 -2.592 -0.418"]}, "run_times": ["search by a learned potential (OrbMol-v2) plus a model of solvation, 3 runs (11 to 21 atoms): 125 to 1,875 s each on 16 vCPUs (AMD EPYC).", "convergence of saddles, with the descents to their ends, by B3LYP-D4 in C-PCM water, in PySCF, 11 runs (21 atoms): 222 to 693 s each on 8 vCPUs (AMD EPYC).", "relaxation of the lowest candidates by B3LYP-D4 in C-PCM water, in PySCF, 6 runs (21 atoms): 143 to 403 s each on 8 vCPUs (AMD EPYC).", "vibrations by B3LYP-D4 in C-PCM water, in PySCF, 10 runs (21 atoms): 325 to 474 s each on 16 vCPUs (AMD EPYC, Intel Xeon).", "def2-TZVPD single points in PySCF, in four functionals in SMD water, and in ωB97M-V also in C-PCM and a vacuum, 20 runs (2 to 21 atoms): 11 to 694 s each on 4 vCPUs (AMD EPYC, Intel Xeon).", "search by a learned potential (OrbMol-v2) plus a model of solvation, 4 runs (2 to 10 atoms): 11 to 237 s each on 4 vCPUs (AMD EPYC, Intel Xeon).", "relaxation of the lowest candidates by B3LYP-D4 in C-PCM water, in PySCF, 9 runs (2 to 11 atoms): 12 to 294 s each on 4 vCPUs (AMD EPYC, Intel Xeon).", "vibrations by B3LYP-D4 in C-PCM water, in PySCF, 6 runs (2 to 11 atoms): 7 to 150 s each on 4 vCPUs (AMD EPYC, Intel Xeon)."]}